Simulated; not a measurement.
{"formula": "CrPd3", "space_group": "I4/mmm", "property": "orbital make-up of the electronic states", "method": {"name": "r²SCAN, with Löwdin's projections of the states", "program": "our DFT code", "known_error": "In our tests on 61 crystals, our DFT code and VASP agreed within 0.05 eV on a centre and 1 point on a share nine times in ten, but another choice of orbitals often changes a share by 10 to 60% of itself, and typically moves a centre by 0.1 eV, or by 0.3 for an early metal's d and 0.7 for a metal's p."}, "notes": ["Our DFT code projects the states on free atoms' orbitals, made orthogonal by Löwdin's method, and our own script averages over energy, so counts and shares are approximate.", "A shell's centre is the mean energy of the middle 80% of its filled states, over all its element's atoms, and its marks are the means around their 10% and 90% points. Its count includes its share of the bonds, so a formally empty shell has one too.", "Energies are from the Fermi level, and states are counted down to −12 eV, or −17 for Cr 3d. A shell may have gaps between its marks, so its centre is a mean and needn't be a level. Weight in a distant band can pull a mark far out, and the centre too.", "Densities of states are of both spins, and are converged to about 5%, except beside narrow peaks and in dips. Those at the Fermi level are averaged over about 0.1 eV, so beside a steep edge they take in its tail.", "The rest of the states lies in shells that aren't named, such as most elements' outer s, or in no orbital, as between the atoms. Most metals' empty p shells aren't projected on, so their neighbours' counts and shares take in part of that weight.", "The remaining notes are on the crystal's structure and ground state.", "r²SCAN puts the magnetic metals Cr, Fe and Co too low in energy beside many of their compounds, so one that has been made can seem unstable, most of all where that element is among its competing phases.", "r²SCAN can give a metal moments that are too large, or that the real one lacks, and can choose the wrong order."], "values": {"filled_shells": {"Cr 3d": {"electrons_per_atom": 4.8, "centre_eV": -1.79, "lower_mark_eV": -4.3, "upper_mark_eV": -0.3}, "Pd 4d": {"electrons_per_atom": 9.3, "centre_eV": -2.79, "lower_mark_eV": -4.7, "upper_mark_eV": -0.7}}, "states_at_the_fermi_level_per_eV_per_atom": 1.02, "mean_states_per_eV_per_atom_in_ranges_from_the_fermi_level": {"−1.5 to 0 eV": 1.49, "−0.3 to 0 eV": 1.29, "0 to 0.3 eV": 0.82, "0 to 1.5 eV": 0.46}, "shares_at_the_fermi_level_percent": {"Pd 4d": 58, "Cr 3d": 34, "the rest": 8}, "states_at_the_fermi_level_per_eV_per_atom_of_its_element": {"Cr 3d": 1.39, "Pd 4d": 0.79}}, "structure": {"cell": {"a": 3.882, "c": 7.826}, "sites": [["Cr", "2a", 0, 0, 0], ["Pd", "2b", 0, 0, 0.5], ["Pd", "4d", 0, 0.5, 0.25]], "relaxed_in": "r²SCAN", "starting_structure": "a calculated one from the Alexandria database"}, "ground_state": {"method": "r²SCAN", "program": "our DFT code", "energy_above_hull_meV_per_atom": 15, "magnetic_order": "antiferromagnetic"}, "notes_on_the_results": {"notes": ["Within 1.5 eV of the Fermi level the density of states, per eV and atom and averaged over about 0.1 eV, is highest (1.93) at the lower end of that range. Within 1.5 eV of the Fermi level it is lowest (0.33) at +0.95 eV.", "The remaining notes are on the crystal's structure and ground state.", "The crystal lies 15 meV per atom above another structure of this formula, one from the Materials Project in space group Pm-3m."]}, "run_times": {"this_property": ["Our DFT code, r²SCAN single point with density of states (8 atoms, 448 k-points, 2,700-point k-mesh for the density of states, spin-polarised): 72 s on 16 vCPUs (Intel Xeon)."]}}